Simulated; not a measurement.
{"formula": "Mn(AsF6)2", "space_group": "P-1", "property": "orbital make-up of the electronic states", "method": {"name": "r²SCAN+U+rVV10 (U = 1.7 eV on Mn), with Löwdin's projections of the states", "program": "our DFT code", "known_error": "In our tests on eleven compounds of Cr to Ni, VASP's U, which acts on other orbitals than our DFT code's, gave the d states 1 to 9 points more of the valence edge, in one made the lowest empty state another band's, and moved the d states' centre up by up to 0.4 eV and the anion's p down by up to 0.6 in the five where those were compared, while another choice of orbitals often changes a share by 10 to 60% of itself."}, "notes": ["Our DFT code projects the states on free atoms' orbitals, made orthogonal by Löwdin's method, and our own script averages over energy, so counts and shares are approximate.", "A shell's centre is the mean energy of the middle 80% of its filled states, over all its element's atoms, and its marks are the means around their 10% and 90% points. Its count includes its share of the bonds, so a formally empty shell has one too.", "What a shell has below the lowest energy that is counted, as in the 2s bands of N, O and F, is left out, so its count can be short.", "Energies are from the valence-band top, and states are counted down to −12 eV, or −17 for As 4s. A shell may have gaps between its marks, so its centre is a mean and needn't be a level. Weight in a distant band can pull a mark far out, and the centre too.", "The U lowers the filled states of the shell that it acts on and raises the empty ones, so these figures depend on its size.", "The shares of the highest filled and the lowest empty state are means over any states that are degenerate with them. Those within 0.3 eV can differ, since a flatter band nearby can outweigh that state.", "The rest of the states lies in shells that aren't named, such as most elements' outer s, or in no orbital, as between the atoms. Most metals' empty p shells aren't projected on, so their neighbours' counts and shares take in part of that weight.", "The remaining notes are on the crystal's structure and ground state.", "In our tests on five chlorides and bromides, the gap in r²SCAN with a U was up to 1.5 eV too narrow. We have tested no fluoride, whose gap may be several eV too narrow.", "r²SCAN+U+rVV10 can choose the wrong magnetic order, or give one to a crystal that really has none."], "values": {"filled_shells": {"Mn 3d": {"electrons_per_atom": 5.1, "centre_eV": -1.29, "lower_mark_eV": -4.5, "upper_mark_eV": 0.0}, "As 4s": {"electrons_per_atom": 0.6, "centre_eV": -10.25, "lower_mark_eV": -10.4, "upper_mark_eV": -9.6}, "As 4p": {"electrons_per_atom": 0.9, "centre_eV": -6.44, "lower_mark_eV": -6.8, "upper_mark_eV": -4.6}, "F 2p": {"electrons_per_atom": 5.5, "centre_eV": -3.61, "lower_mark_eV": -6.7, "upper_mark_eV": -1.9}}, "shares_within_0.3_eV_of_the_valence_band_top_percent": {"Mn 3d": 72, "F 2p": 25, "the rest": 2}, "shares_within_0.3_eV_of_the_conduction_band_bottom_percent": {"As 4s": 38, "F 2p": 31, "As 4p": 1, "the rest": 29}, "shares_of_the_highest_filled_state_percent": {"Mn 3d": 73, "F 2p": 25, "the rest": 2}, "shares_of_the_lowest_empty_state_percent": {"As 4s": 37, "F 2p": 28, "As 4p": 1, "the rest": 33}}, "structure": {"cell": {"a": 4.878, "b": 5.328, "c": 8.355, "alpha": 74.46, "beta": 90.01, "gamma": 62.47}, "sites": [["Mn", "1a", 0, 0, 0], ["As", "2i", 0.2532, 0.5111, 0.7355], ["F", "2i", -0.0179, 0.7287, 0.5638], ["F", "2i", -0.0009, 0.7194, 0.8615], ["F", "2i", 0.0724, 0.2804, 0.7907], ["F", "2i", 0.4289, 0.7271, 0.714], ["F", "2i", 0.4888, 0.7264, 0.3593], ["F", "2i", 0.4906, 0.7249, 0.067]], "relaxed_in": "r²SCAN+U+rVV10 (U = 1.7 eV on Mn)", "starting_structure": "a guess, made by putting other elements into another crystal's structure, and relaxing or resizing it with learned potentials"}, "ground_state": {"method": "r²SCAN+U+rVV10", "program": "our DFT code", "energy_above_hull_meV_per_atom": 0, "magnetic_order": "antiferromagnetic"}, "run_times": {"this_property": ["Our DFT code, r²SCAN+U+rVV10 single point with density of states (30 atoms, 60 k-points, 504-point k-mesh for the density of states, spin-polarised): 4.2 min on 16 vCPUs (Intel Xeon)."]}}